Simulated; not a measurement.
{"formula": "Y4MgSe7", "space_group": "Cm", "property": "Seebeck coefficient against doping and temperature", "of": {"carriers": "electrons"}, "method": {"name": "Boltzmann equation at a constant relaxation time, on r²SCAN's bands with spin–orbit coupling and without rVV10", "program": "The DFT code and BoltzTraP2 26.3.1", "known_error": "In our tests on 18 doped crystals with gaps under 1 eV in r²SCAN, it missed 76 measured coefficients by 24 μV/K in the median, and nine in ten by under 100. Our checks add no k-points between the lines that a note describes, so a value can occasionally be off by several times what they show, above all where many bands cross near an edge, as in a supercell."}, "notes": ["Each mass is that of one parabolic band with as many electrons and the same conductivity or Seebeck coefficient. Those are of the electrons alone, and count the undoped crystal's own among them.", "While one sign of carrier conducts, the coefficient depends on how the relaxation time changes with energy, and not on its length. The second set of values has scattering in proportion to the density of states, which in doped crystals missed measurements by more, nearly always falling short, and sometimes had the wrong sign.", "The highest power factor is sought among the dopings of 10¹⁷ to 10²¹ per cm³ that give the coefficient the carriers' own sign, and leave the Fermi level within 0.5 eV of the gap.", "Doping only moves the Fermi level in the static crystal's bands, which is crude at 10²¹ per cm³. Phonon drag and polarons are left out, and whether the crystal can be so doped or so heated isn't calculated."], "caution": "Some of these results are doubtful; see the notes after them.", "values": {"net_doping_per_cm3": [1e+18, 1e+19, 1e+20, 1e+21], "seebeck_coefficient_microvolt_per_K": {"300 K": [-461, -267, -99, null], "600 K": [-543, -346, -157, null], "900 K": [-535, -387, -193, null]}, "seebeck_coefficient_with_scattering_by_density_of_states_microvolt_per_K": {"300 K": [-412, -220, -80, null], "600 K": [-509, -313, -138, null], "900 K": [-519, -362, -174, null]}, "seebeck_coefficient_by_axis_microvolt_per_K": {"best conducting": {"300 K": [-465, -271, -102, null], "600 K": [-547, -350, -159, null], "900 K": [-574, -390, -196, null]}, "second": {"300 K": [-460, -266, -101, null], "600 K": [-545, -348, -159, null], "900 K": [-550, -389, -194, null]}, "third": {"300 K": [-421, -223, -25, null], "600 K": [-468, -270, -66, null], "900 K": [79, -290, -100, null]}}, "conductivity_over_relaxation_time_1e18_per_ohm_m_s": {"300 K": [0.047, 0.46, 4.3, null], "600 K": [0.043, 0.43, 4.1, null], "900 K": [0.043, 0.4, 3.9, null]}, "conductivity_over_relaxation_time_by_axis_1e18_per_ohm_m_s": {"best conducting": {"300 K": [0.089, 0.89, 8.5, null], "600 K": [0.085, 0.84, 8.2, null], "900 K": [0.085, 0.81, 7.9, null]}, "second": {"300 K": [0.041, 0.41, 3.8, null], "600 K": [0.038, 0.38, 3.7, null], "900 K": [0.039, 0.36, 3.5, null]}, "third": {"300 K": [0.0092, 0.088, 0.46, null], "600 K": [0.0053, 0.051, 0.32, null], "900 K": [0.0062, 0.034, 0.23, null]}}, "undoped_seebeck_coefficient_microvolt_per_K": {"600 K": -21, "900 K": -38}, "undoped_seebeck_coefficient_with_scattering_by_density_of_states_microvolt_per_K": {"600 K": -40, "900 K": -112}, "undoped_seebeck_coefficient_by_axis_microvolt_per_K": {"best conducting": {"600 K": -676, "900 K": -469}, "second": {"600 K": 880, "900 K": 661}, "third": {"600 K": -205, "900 K": -155}}, "undoped_conductivity_over_relaxation_time_1e18_per_ohm_m_s": {"600 K": 0.0004, "900 K": 0.015}, "undoped_conductivity_over_relaxation_time_by_axis_1e18_per_ohm_m_s": {"best conducting": {"600 K": 0.00048, "900 K": 0.02}, "second": {"600 K": 0.00041, "900 K": 0.014}, "third": {"600 K": 0.0003, "900 K": 0.012}}, "undoped_carriers_of_each_sign_per_cm3": {"600 K": 4800000000000000.0, "900 K": 2e+17}, "fermi_level_above_the_conduction_band_bottom_eV": {"300 K": [-0.07, -0.01, 0.09, null], "600 K": [-0.2, -0.08, 0.07, null], "900 K": [-0.35, -0.17, 0.04, null]}, "conductivity_mass_in_electron_masses": {"300 K": [0.61, 0.61, 0.66, null], "600 K": [0.66, 0.66, 0.69, null], "900 K": [0.7, 0.7, 0.73, null]}, "seebeck_mass_in_electron_masses": {"300 K": [0.78, 0.78, 0.77, null], "600 K": [0.74, 0.73, 0.7, null], "900 K": [0.68, 0.68, 0.65, null]}, "highest_power_factor_over_relaxation_time_1e10_W_per_m_K2_s": {"300 K": 4.6, "600 K": 10, "900 K": 15}, "doping_at_that_power_factor_per_cm3": {"300 K": 5e+19, "600 K": 9e+19, "900 K": 1e+20}, "seebeck_coefficient_at_that_power_factor_microvolt_per_K": {"300 K": -147, "600 K": -163, "900 K": -169}, "gap_of_these_bands_eV": 0.96}, "structure": {"cell": {"a": 13.087, "b": 3.947, "c": 11.987, "beta": 105.2}, "sites": [["Y", "2a", 0, 0, 0], ["Y", "2a", 0.1191, 0, 0.4373], ["Y", "2a", 0.3066, 0, 0.2003], ["Y", "2a", 0.693, 0, 0.7956], ["Mg", "2a", 0.8896, 0, 0.583], ["Se", "2a", 0.0361, 0, 0.7827], ["Se", "2a", 0.2728, 0, 0.6521], ["Se", "2a", 0.3386, 0, 0.9531], ["Se", "2a", 0.507, 0, 0.5177], ["Se", "2a", 0.6611, 0, 0.056], ["Se", "2a", 0.7492, 0, 0.3647], ["Se", "2a", 0.9657, 0, 0.2215]], "relaxed_in": "r²SCAN+rVV10", "starting_structure": "a calculated one from the Alexandria database"}, "ground_state": {"method": "r²SCAN+rVV10", "program": "dft", "energy_above_hull_meV_per_atom": 15, "magnetic_order": "none"}, "notes_on_the_results": {"notes": ["The undoped crystal's own electrons and holes change the coefficient by 10 μV/K or more up to 10¹⁸ per cm³ at 900 K, and the second set's often at heavier doping and lower temperature too. Those values hang on the gap, and on giving electrons and holes the same relaxation time. r²SCAN usually makes a gap too narrow. HSE06 gives these bands a gap of 1.31 eV.", "The bands have a gap of 0.96 eV, against a gap of 1.01 eV without spin–orbit coupling.", "Within 0.3 eV of their bottom, the conduction bands have minima at the zone-boundary point k = (1, 0, 0) (one valley). Here k is in the reciprocal axes of the conventional cell. Valleys with a barrier of under 15 meV between them count as one. Where two bands cross, the interpolation can make the crossing look like a valley.", "The sums count the calculated bands' states within 1.2 eV of the band edges, with BoltzTraP2's limit on the Fermi function's argument (fd._FD_XMAX) set to 60. For the second set, our script finds the mean squared velocity at each energy in bins of 0.005 meV, on up to eight randomly shifted k-meshes.", "BoltzTraP2 interpolated the bands from 1,100 k-points that symmetry leaves distinct, and misses further points near the edges by about 1 meV. The crystal's lattice planes lie up to 11.6 Å apart, so each k-point near a band edge was put on a line of 16 across the zone, at right angles to those planes. As a check, the sums were repeated with lines of half as many, and with a Fourier series that is smoother from one line to the next, each time with other random shifts. That changes the given tables of Seebeck coefficients and conductivities by 1% or less, with a coefficient's size taken as at least 86 μV/K and at most 500.", "The undoped values hang on the gap, and the coefficient above all on the assumption that electrons and holes have the same relaxation time. At 600 K they hold only for a perfect crystal, since a real one's defects can outnumber so few carriers. At 300 K so few carriers cross the gap that they aren't given.", "A null Seebeck coefficient at one doping is where the Fermi level would lie over 0.5 eV beyond the gap, which wasn't calculated.", "The values without an axis are for grains of all orientations side by side. In so low a symmetry the axes are the conductivity's principal ones, which are found anew at each doping and temperature. It can conduct under 5% as well along the third as it does at best, so the coefficient there is of little use, and a few carriers of the other sign can set it.", "The remaining notes are on the crystal's structure and ground state.", "At its size, the gap in r²SCAN+rVV10 is typically 20 to 40% too narrow, by our tests, and can be under half the real one."]}, "run_times": {"this_property": ["r²SCAN single point, 2 runs (12 atoms): 13 s (36 k-points) and 32 s (120 k-points) on 4 vCPUs (AMD EPYC).", "r²SCAN single point with band energies (12 atoms, 36 k-points, bands at 98 k-points): 19 s on 16 vCPUs (AMD EPYC).", "r²SCAN single point with band energies (12 atoms, 36 k-points, bands at 31 k-points): 23 s on 4 vCPUs (AMD EPYC).", "r²SCAN+SOC single point with band energies, 3 runs (12 atoms, 36 k-points): from 31 s (bands at 39 k-points) to 2.5 min (bands at 108 k-points) on 16 vCPUs (Intel Xeon), summing to 4.4 min.", "r²SCAN+SOC single point with band energies, 4 runs (12 atoms, 36 k-points, bands at 212 k-points): 3.5 to 17 min each on 16 vCPUs (Intel Xeon), summing to 50 min.", "BoltzTraP2, band interpolation and Boltzmann transport, 3 runs (12 atoms, 16 bands): from 33 s (560 irreducible k-points) to 76 s (1,100 irreducible k-points) on 4 vCPUs (AMD EPYC), summing to 2.9 min.", "BoltzTraP2, band interpolation and search for valleys (12 atoms, 16 bands, 258 irreducible k-points): 4 s on 4 vCPUs (Intel Xeon).", "Together these used 15 vCPU-hours."]}}